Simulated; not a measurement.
{"formula": "Zr5FeBi2", "space_group": "Pbam", "property": "a calculation that gave no result", "of": {"calculation": "magnetocrystalline anisotropy", "settings": {"functional": "r2SCAN", "self-consistent": false}}, "method": {"name": "magnetocrystalline anisotropy, for the crystal as relaxed in r²SCAN", "program": "dft"}, "notes": ["The remaining notes are on the crystal's structure and ground state.", "r²SCAN puts the magnetic metals Cr, Fe and Co too low in energy beside many of their compounds, so one that has been made can seem unstable, most of all where that element is among its competing phases.", "r²SCAN can give a metal moments that are too large, or that the real one lacks, and can choose the wrong order."], "structure": {"cell": {"a": 7.38, "b": 11.731, "c": 4.178}, "sites": [["Zr", "2a", 0, 0, 0], ["Zr", "4g", 0.1324, 0.3142, 0], ["Zr", "4h", 0.1846, 0.5653, 0.5], ["Fe", "2c", 0, 0.5, 0], ["Bi", "4h", 0.0724, 0.8222, 0.5]], "relaxed_in": "r²SCAN", "starting_structure": "a calculated one from the Alexandria database"}, "ground_state": {"method": "r²SCAN", "program": "dft", "energy_above_hull_meV_per_atom": 90, "magnetic_order": "ferrimagnetic"}, "notes_on_the_results": {"notes": ["The anisotropy is not settled, since the spins' response to spin–orbit coupling comes out unstable. An unstable response may be the method's fault, or the calculated collinear order may be no minimum."]}, "run_times": {"this_calculation": ["r²SCAN single point with force-theorem magnetic anisotropy, stopped by an error, 3 runs (16 atoms, 162 k-points, spin-polarised): 5.8 to 15 min each on 16 vCPUs (Intel Xeon), summing to 31 min."]}}